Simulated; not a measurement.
{"formula": "C10H12Ag2N2O6S8", "space_group": "P2_1/c", "property": "refractive index and optical absorption", "method": {"name": "r²SCAN+rVV10 by independent particles, moved to HSE06's gap, without excitons, local fields, phonons or spin–orbit coupling", "program": "dft", "known_error": "In our tests on 54 crystals with direct gaps over 1.2 eV, it missed the refractive index measured below the gap by 3% on average, while Abbe numbers were about a quarter too high, and absorption near the edge was often only half the measured."}, "notes": ["Local fields, which are strong in a molecule or a molecular ion, would lower the index most along its bonds, and can halve the birefringence, though they hardly changed a carbonate's.", "The onsets share the error of HSE06's gap. In our tests on 80 compounds of Cu or Ag, HSE06 missed the measured gap by 0.35 eV on average, and was usually too narrow.", "Coordinates of k are in the reciprocal axes of the conventional cell.", "The remaining notes are on the crystal's structure and ground state.", "r²SCAN+rVV10 puts Cu's and Ag's filled d levels too high, so such a compound's gap is typically 0.6 to 1.1 eV too narrow, and can close."], "caution": "The crystal's structure or ground state is in some doubt; see the notes after the results.", "values": {"refractive_index_at_long_wavelengths": 1.98, "electronic_permittivity": 3.94, "refractive_index_at_589_nm": 2.09, "refractive_index_at_589_nm_by_polarisation": {"along b": 1.9, "at 46° from c": 2.11, "at 42° from a": 2.25}, "birefringence_at_long_wavelengths": 0.282, "birefringence_at_589_nm": 0.35, "abbe_number": null, "onset_of_direct_absorption_at_1_per_μm_eV": 2.54, "onset_above_band_gap_eV": 0.03, "onset_of_direct_absorption_at_10_per_μm_eV": 3.0, "direct_absorption_at_589_nm_per_μm": 0, "efficiency_of_an_ideal_solar_cell_0.5_μm_thick_by_direct_absorption_percent": 11.3}, "structure": {"cell": {"a": 14.139, "b": 8.97, "c": 7.853, "beta": 93.56}, "sites": [["Ag", "4e", 0.1243, 0.012, 0.4009], ["C", "4e", 0.1279, 0.5618, 0.4677], ["C", "4e", 0.2993, 0.5855, 0.6543], ["C", "4e", 0.3355, 0.2076, 0.5187], ["C", "4e", 0.3476, 0.5223, 0.7906], ["C", "4e", 0.465, 0.5207, 0.5499], ["O", "4e", 0.0229, 0.2372, 0.3206], ["O", "4e", 0.0405, 0.0757, 0.6493], ["O", "4e", 0.1512, 0.2429, 0.6838], ["N", "4e", 0.0716, 0.195, 0.7179], ["H", "4e", 0.0551, 0.6017, 0.4603], ["H", "4e", 0.1613, 0.5939, 0.3521], ["H", "4e", 0.1306, 0.0581, 0.9883], ["H", "4e", 0.3194, 0.2662, 0.1488], ["H", "4e", 0.2926, 0.2227, 0.9306], ["H", "4e", 0.4109, 0.222, 0.5039], ["S", "4e", 0.1838, 0.6536, 0.6534], ["S", "4e", 0.3032, 0.0133, 0.489], ["S", "4e", 0.3628, 0.6164, 0.4723], ["S", "4e", 0.4685, 0.0142, 0.2701]], "relaxed_in": "r²SCAN+rVV10", "starting_structure": "a measured one from the Crystallography Open Database"}, "ground_state": {"method": "r²SCAN+rVV10", "program": "dft", "energy_above_hull_meV_per_atom": 465, "magnetic_order": "none"}, "notes_on_the_results": {"notes": ["Every transition is moved up by 0.79 eV, which makes the least direct gap 2.51 eV, as in HSE06. That is also its band gap, to within 0.02 eV.", "The transition across r²SCAN+rVV10's least direct gap, at the zone-boundary point k = (0.5, 0, 0), is forbidden or nearly so: its Kane energy 2|p|²/m is under 0.01 eV. The first transition at that point whose mean Kane energy is 1 eV or more lies 1.90 eV higher.", "Some polarisation reaches 1 per μm at 2.53 eV, and at 2.62 eV all of them do, a spread of 0.09 eV. The first polarisation lies at 31° from c and the last at 47° from c, 77° apart.", "Up to 10 eV, the mean ε₂, smoothed by 0.1 eV, has 5 peaks, of which the lowest in energy and the most prominent are 1.3 at 3.1 eV, 3.0 at 4.0 eV, 2.6 at 4.8 eV and 3.8 at 6.5 eV.", "The mean index rises by 0.2382 from 656 to 486 nm, for an Abbe number of 4.6, which doesn't count, since the crystal absorbs at or near those wavelengths.", "Sunlight (AM1.5G) offers 6.1 mA/cm² above the band gap of 2.50 eV, of which a film 500 nm thick on a mirror, with no reflection at its front, absorbs 5.6. With only the radiative loss of a perfect absorber with that gap, a film's efficiency would be 11.3%.", "The remaining notes are on the crystal's structure and ground state.", "Its volume ends 5% smaller than in the measured structure from which it began."]}, "run_times": {"this_property": ["HSE06 single point with band energies (80 atoms, 8 k-points, bands at 5 k-points): 52 s on 32 vCPUs (AMD EPYC).", "r²SCAN+rVV10 single point with independent-particle optics (80 atoms, 16 k-points, 404 bands, k·p interpolation between the k-points): 85 s on 16 vCPUs (AMD EPYC).", "r²SCAN+rVV10 single point with independent-particle optics (80 atoms, 16 k-points, 1 k-point for the optics, 109 empty bands): 59 s on 16 vCPUs (AMD EPYC).", "Together these used 66 vCPU-minutes."]}}